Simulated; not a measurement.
{"material": "amorphous Si₀.₈Al₀.₂O₁.₉ on GaN", "family": "amorphous insulators on GaN and silicon carbide", "design": {"channel": "GaN", "host": "Si", "guest": "Al", "share": 0.2, "nitrogen": 0}, "what": "one cell of amorphous Si₀.₈Al₀.₂O₁.₉", "formula": "Al8O76Si32", "method": "Quenched from the melt with the learned potential PET-MAD, which also gave the vibrations, and relaxed with its cell in r²SCAN (our DFT code). The gap with vibrations is from one snapshot, so its difference from the gap at rest is noisy. A gap is at Γ. It passes over one filled level for every 20 anions, and up to as many empty ones that are spread over fewer than ten atoms. The optical permittivity is from r²SCAN in VASP.", "check_against_measurements": {"summary": "Barriers for holes were compared with 18 photoemission values from three groups, mostly of simple oxides on GaN. A change of insulator within one group's values was 0.63 eV off, against 1.03 eV for predicting no change, but among the metal oxides alone it was hardly better than predicting no change. Barriers for electrons failed the same check (1.6 eV off, no better than no change), and oxynitrides, the interface's own dipole and the other properties are unchecked.", "properties": {"barrier for holes": {"bar": "missed, with an error in a change of 0.63 eV, where 0.5 was allowed and predicting no change gives 1.03", "least_change_taken_as_resolved": "0.65 eV"}}, "failed": {"barrier for electrons": "an error in a change of 1.63 eV, against a bar of 0.50 and 1.60 for predicting no change"}}, "known_limit": "Against 12 measured cases on GaN and SiC, ten of this method's conduction edges were within about 0.8 eV, as often high as low. MgO's was about 3 eV too low, and that of an oxide of Al and Ti 1.5 eV too high. So a change in the barrier for electrons between insulators was no better than predicting none.", "caveats": ["By our own rule, a cell is partly crystallised if its cations' strongest Bragg peak is over half a perfect crystal's. Glassy ones have 0.15 to 0.4 of it, and some lie between.", "The hybrid's gaps of these glasses can miss those of real films by about 2 eV either way. Silica's is 9.9 eV against a measured 8.9 (Afanas'ev and Stesmans, 2000), and MgO's barriers on GaN are 2.3 eV for holes and 0.1 for electrons, against a measured 1.2 and 2.8 (Supardan and colleagues, 2019)."], "quench_ps": 13.8, "partly_crystallised": false, "density_g_cm3": 2.239, "optical_permittivity_zz": 2.146, "gap_ev": {"r2scan": 5.247, "hse06": 6.371, "dielectric_dependent_pbe0": 9.376, "dielectric_dependent_pbe0_with_vibrations": 8.981}, "cations": {"Al": {"anions_around": 4.0, "median_bond_angstrom": 1.745}, "Si": {"anions_around": 4.0, "median_bond_angstrom": 1.62}}, "largest_force_left_ev_angstrom": 0.037, "structure_from_learned_potential": {"lattice_angstrom": [[12.028, 0.0, 0.0], [0.0, 12.028, 0.0], [0.0, 0.0, 12.028]], "sites_fractional": [["O", 0.3334, 0.3513, 0.9265], ["O", 0.6697, 0.3383, 0.9118], ["O", 0.4737, 0.6195, 0.9578], ["O", 0.3865, 0.7791, 0.1552], ["Si", 0.4445, 0.6287, 0.4573], ["O", 0.6695, 0.1914, 0.5016], ["O", 0.5779, 0.9885, 0.9782], ["Si", 0.67, 0.8696, 0.3526], ["Si", 0.7269, 0.415, 0.0032], ["Si", 0.6404, 0.8874, 0.6103], ["O", 0.0068, 0.0489, 0.8037], ["Al", 0.8077, 0.8177, 0.7792], ["Si", 0.1458, 0.8855, 0.3854], ["O", 0.2262, 0.2714, 0.0732], ["Si", 0.6743, 0.8951, 0.9823], ["O", 0.1855, 0.5104, 0.2842], ["Si", 0.9347, 0.3201, 0.4285], ["Si", 0.9915, 0.4114, 0.0428], ["Si", 0.9997, 0.1891, 0.5641], ["Si", 0.8326, 0.6599, 0.3135], ["O", 0.9768, 0.4404, 0.4671], ["O", 0.7594, 0.9029, 0.8804], ["O", 0.0081, 0.2906, 0.1071], ["O", 0.7188, 0.7989, 0.6693], ["Si", 0.1856, 0.8359, 0.6271], ["Si", 0.9966, 0.5702, 0.4966], ["O", 0.4607, 0.3187, 0.1109], ["O", 0.7335, 0.5749, 0.3134], ["O", 0.4206, 0.6756, 0.3329], ["O", 0.204, 0.1562, 0.8116], ["O", 0.1745, 0.9443, 0.8744], ["Al", 0.1648, 0.1399, 0.3597], ["O", 0.0462, 0.2235, 0.4326], ["O", 0.5749, 0.5957, 0.4626], ["O", 0.0936, 0.1134, 0.9998], ["O", 0.0265, 0.8288, 0.3491], ["Si", 0.3838, 0.6537, 0.8652], ["Si", 0.4589, 0.0503, 0.9632], ["O", 0.4242, 0.7261, 0.5445], ["O", 0.4743, 0.2859, 0.4598], ["O", 0.795, 0.7967, 0.3491], ["O", 0.4786, 0.3782, 0.772], ["O", 0.1877, 0.816, 0.4941], ["O", 0.5776, 0.8174, 0.2733], ["O", 0.484, 0.095, 0.5482], ["Si", 0.9208, 0.8345, 0.2714], ["O", 0.0305, 0.5127, 0.1288], ["O", 0.7384, 0.9246, 0.0973], ["O", 0.0807, 0.4084, 0.9429], ["O", 0.3229, 0.5408, 0.8238], ["O", 0.7083, 0.9879, 0.3046], ["O", 0.1272, 0.0122, 0.4129], ["Si", 0.3558, 0.4103, 0.8056], ["Si", 0.1216, 0.0684, 0.8764], ["O", 0.3842, 0.0958, 0.0644], ["O", 0.6711, 0.4029, 0.4494], ["Si", 0.6306, 0.5091, 0.3769], ["O", 0.1277, 0.9547, 0.6479], ["O", 0.2323, 0.8649, 0.2852], ["O", 0.2513, 0.3625, 0.7323], ["O", 0.9044, 0.954, 0.2199], ["Al", 0.229, 0.5393, 0.4132], ["Si", 0.1563, 0.5592, 0.1621], ["O", 0.8625, 0.4235, 0.005], ["Al", 0.2151, 0.4004, 0.9958], ["O", 0.6318, 0.8612, 0.4774], ["O", 0.9476, 0.6295, 0.6082], ["O", 0.1698, 0.6951, 0.1681], ["O", 0.3059, 0.8407, 0.6811], ["O", 0.8908, 0.2661, 0.5455], ["O", 0.6288, 0.2576, 0.2958], ["O", 0.9551, 0.0666, 0.5919], ["O", 0.3151, 0.1997, 0.6174], ["O", 0.6809, 0.0141, 0.6226], ["Si", 0.7817, 0.0088, 0.1905], ["Si", 0.2187, 0.2358, 0.7023], ["Si", 0.39, 0.185, 0.505], ["Si", 0.4855, 0.7284, 0.2286], ["O", 0.0961, 0.2321, 0.644], ["O", 0.2957, 0.7494, 0.9039], ["Al", 0.3778, 0.2397, 0.0287], ["Si", 0.0035, 0.984, 0.686], ["O", 0.2301, 0.8808, 0.0637], ["Al", 0.5612, 0.3549, 0.1963], ["O", 0.5462, 0.4661, 0.2853], ["Si", 0.5885, 0.6424, 0.0222], ["O", 0.356, 0.5305, 0.4732], ["O", 0.1283, 0.1471, 0.2223], ["O", 0.8975, 0.7159, 0.2067], ["Al", 0.5665, 0.2738, 0.8275], ["Si", 0.6073, 0.1259, 0.6037], ["O", 0.4789, 0.1761, 0.9063], ["Si", 0.2533, 0.8015, 0.1682], ["O", 0.3863, 0.9504, 0.9048], ["O", 0.9321, 0.8657, 0.6864], ["O", 0.6074, 0.1969, 0.7138], ["O", 0.5584, 0.6456, 0.1537], ["O", 0.6339, 0.7654, 0.9881], ["O", 0.6765, 0.542, 0.0042], ["O", 0.5169, 0.8838, 0.6619], ["Si", 0.4268, 0.7868, 0.663], ["O", 0.9012, 0.7071, 0.8048], ["O", 0.7912, 0.1367, 0.1652], ["O", 0.2441, 0.5167, 0.0724], ["Si", 0.9794, 0.7238, 0.6994], ["Si", 0.1124, 0.2015, 0.1031], ["Al", 0.7651, 0.2626, 0.2259], ["O", 0.9263, 0.6295, 0.3993], ["O", 0.2995, 0.1661, 0.4081], ["O", 0.8641, 0.3118, 0.3188], ["Si", 0.6068, 0.284, 0.4302], ["O", 0.1271, 0.5876, 0.497], ["O", 0.7007, 0.3605, 0.1307], ["O", 0.4541, 0.701, 0.7607], ["O", 0.1116, 0.7426, 0.693], ["Si", 0.2757, 0.8801, 0.9364]]}, "structure_after_r2scan": {"lattice_angstrom": [[11.859, -0.087, -0.061], [-0.087, 11.987, -0.152], [-0.061, -0.152, 12.162]], "sites_fractional": [["O", 0.3349, 0.3545, 0.927], ["O", 0.6667, 0.3327, 0.9159], ["O", 0.4686, 0.6193, 0.956], ["O", 0.3899, 0.7855, 0.1587], ["Si", 0.4483, 0.6324, 0.4564], ["O", 0.6724, 0.1954, 0.5011], ["O", 0.5791, 0.9858, 0.963], ["Si", 0.6777, 0.8662, 0.3614], ["Si", 0.723, 0.412, 0.0083], ["Si", 0.6455, 0.8896, 0.6156], ["O", 0.0017, 0.051, 0.7986], ["Al", 0.8132, 0.8173, 0.7889], ["Si", 0.1476, 0.89, 0.3821], ["O", 0.2274, 0.2688, 0.0694], ["Si", 0.6734, 0.8927, 0.9856], ["O", 0.1843, 0.5172, 0.2865], ["Si", 0.9332, 0.3193, 0.4322], ["Si", 0.991, 0.411, 0.0445], ["Si", 0.9977, 0.1838, 0.5598], ["Si", 0.8393, 0.6562, 0.3089], ["O", 0.9755, 0.4404, 0.4724], ["O", 0.7732, 0.8979, 0.898], ["O", 0.0077, 0.291, 0.1072], ["O", 0.7172, 0.804, 0.6836], ["Si", 0.1859, 0.8402, 0.6214], ["Si", 0.9989, 0.572, 0.4929], ["O", 0.4603, 0.3197, 0.1094], ["O", 0.7377, 0.5709, 0.3117], ["O", 0.4187, 0.6782, 0.3343], ["O", 0.2045, 0.15, 0.812], ["O", 0.1638, 0.9393, 0.8755], ["Al", 0.1628, 0.142, 0.3568], ["O", 0.0445, 0.2231, 0.4316], ["O", 0.5814, 0.6046, 0.4597], ["O", 0.0887, 0.1123, 0.9975], ["O", 0.029, 0.8301, 0.3412], ["Si", 0.3809, 0.6551, 0.862], ["Si", 0.4588, 0.0485, 0.9567], ["O", 0.4268, 0.7274, 0.5471], ["O", 0.4744, 0.288, 0.4681], ["O", 0.8026, 0.7935, 0.3487], ["O", 0.4784, 0.3772, 0.7725], ["O", 0.1893, 0.8214, 0.4889], ["O", 0.5819, 0.8148, 0.2823], ["O", 0.4868, 0.092, 0.5409], ["Si", 0.9216, 0.8331, 0.2644], ["O", 0.0299, 0.5146, 0.1302], ["O", 0.7167, 0.9248, 0.1091], ["O", 0.0807, 0.407, 0.9463], ["O", 0.3211, 0.5403, 0.8173], ["O", 0.7167, 0.9861, 0.3174], ["O", 0.124, 0.0163, 0.4116], ["Si", 0.3545, 0.409, 0.8062], ["Si", 0.1168, 0.0661, 0.875], ["O", 0.3903, 0.0955, 0.0609], ["O", 0.6718, 0.4077, 0.4519], ["Si", 0.633, 0.5113, 0.3778], ["O", 0.1272, 0.9587, 0.6448], ["O", 0.2358, 0.875, 0.2831], ["O", 0.2494, 0.3551, 0.734], ["O", 0.9026, 0.9503, 0.2116], ["Al", 0.2319, 0.5423, 0.4143], ["Si", 0.1575, 0.5623, 0.1649], ["O", 0.86, 0.4223, 0.008], ["Al", 0.2169, 0.3998, 0.9992], ["O", 0.644, 0.8536, 0.4852], ["O", 0.9407, 0.6368, 0.5963], ["O", 0.1714, 0.6988, 0.169], ["O", 0.3064, 0.8462, 0.6787], ["O", 0.8902, 0.2639, 0.5462], ["O", 0.6242, 0.26, 0.2988], ["O", 0.9493, 0.0613, 0.5848], ["O", 0.318, 0.1907, 0.6201], ["O", 0.6874, 0.0178, 0.6197], ["Si", 0.7768, 0.0066, 0.1977], ["Si", 0.2197, 0.2267, 0.703], ["Si", 0.3905, 0.1831, 0.5066], ["Si", 0.4858, 0.7297, 0.2321], ["O", 0.0969, 0.2209, 0.642], ["O", 0.2889, 0.7471, 0.9016], ["Al", 0.3788, 0.2383, 0.0244], ["Si", 0.0007, 0.9855, 0.6809], ["O", 0.2301, 0.8815, 0.0629], ["Al", 0.5582, 0.3558, 0.1997], ["O", 0.543, 0.4675, 0.2891], ["Si", 0.5843, 0.6408, 0.0238], ["O", 0.3618, 0.5299, 0.4707], ["O", 0.1279, 0.149, 0.2198], ["O", 0.8957, 0.7129, 0.2003], ["Al", 0.5642, 0.2718, 0.8254], ["Si", 0.6106, 0.1269, 0.5995], ["O", 0.4747, 0.1739, 0.9002], ["Si", 0.2552, 0.8071, 0.1682], ["O", 0.3795, 0.9491, 0.9007], ["O", 0.9306, 0.8655, 0.6853], ["O", 0.6068, 0.1972, 0.7107], ["O", 0.5549, 0.6459, 0.1538], ["O", 0.632, 0.7621, 0.9878], ["O", 0.671, 0.5382, 0.0084], ["O", 0.5192, 0.8898, 0.663], ["Si", 0.428, 0.791, 0.6646], ["O", 0.9073, 0.706, 0.8007], ["O", 0.7862, 0.1342, 0.1717], ["O", 0.2468, 0.5158, 0.0788], ["Si", 0.9782, 0.7262, 0.6925], ["Si", 0.1113, 0.201, 0.1016], ["Al", 0.7614, 0.2624, 0.2293], ["O", 0.9404, 0.6245, 0.3861], ["O", 0.2983, 0.169, 0.4091], ["O", 0.8617, 0.3119, 0.3227], ["Si", 0.6067, 0.287, 0.4334], ["O", 0.1318, 0.5875, 0.5016], ["O", 0.6991, 0.3593, 0.1347], ["O", 0.4527, 0.7077, 0.7627], ["O", 0.112, 0.7451, 0.6835], ["Si", 0.2686, 0.8782, 0.9351]]}, "run_times": ["r²SCAN and HSE06 on the channel's crystal in our DFT code (4 atoms): 11 s on 16 vCPUs (Intel Xeon).", "melt, quench and vibrations of the glass with PET-MAD, 6 runs (116 atoms): 2,184 to 2,346 s each on 4 vCPUs (AMD EPYC).", "r²SCAN relaxation of the glass in our DFT code, 6 runs (116 atoms): 107 to 225 s each on 16 vCPUs (AMD EPYC, Intel Xeon).", "levels of the glass in our DFT code, once with HSE06 and twice with dielectric-dependent PBE0, 6 runs (116 atoms): 189 to 423 s each on 16 vCPUs (AMD EPYC).", "melt and quench of the insulator on the channel with PET-MAD, 10 runs (293 atoms): 692 to 1,812 s each on 16 vCPUs (AMD EPYC, Intel Xeon).", "r²SCAN relaxation of the stack in our DFT code, 10 runs (383 atoms): 244 to 848 s each on 16 vCPUs (AMD EPYC, Intel Xeon)."]}